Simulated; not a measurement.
{"formula": "BaNiRh2", "space_group": "R-3m", "property": "electric field gradients and quadrupole couplings", "method": {"name": "r²SCAN", "program": "our DFT code", "known_error": "In our tests on 74 crystals, none a known magnet or with a U, 83 quadrupole couplings lay typically 10% from the measured ones, but small ones can be far off, and in four salts with nearly degenerate d orbitals Fe's Mössbauer splittings were mostly 1.6 to 3 times too large."}, "notes": ["The gradients are for atoms at rest. Vzz is the tensor's principal value of largest size. A coupling is the size of eQVzz/h, for the isotope's tabulated quadrupole moment Q (Stone, IAEA, INDC(NDS)-0833, 2021).", "The gradient at Ni is less sure than the known error says. In our repeats of gradients over 0.3 × 10²¹ V/m² that passed our other checks, our DFT code's and VASP's sizes differed by over a quarter at 17 of 48 sites of Ni and 12 of 44 of Ir, against 4% of all others.", "The gradients are those of the magnetic state, whose order, uneven filling of the orbitals or slight distortion can give a site a gradient or an asymmetry that the structure's symmetry forbids. Where it makes a site's atoms differ, the largest is given. An NQR line leaves out the hyperfine field of that order, which would split it.", "The remaining notes are on the crystal's structure and ground state.", "r²SCAN can give a metal moments that are too large, or that the real one lacks, and can choose the wrong order."], "caution": "Some of these results are doubtful; see the notes after them.", "values": {"sites": {"Ba": {"Vzz_1e21_V_per_m2": -15.5, "asymmetry": 0.0, "Vzz_axis": "along c (towards a neighbouring Rh)", "isotope": "137Ba", "quadrupole_coupling_size_MHz": 88.5, "highest_NQR_line_MHz": 44.2}, "Ni": {"Vzz_1e21_V_per_m2": -2.43, "asymmetry": 0.0, "isotope": "61Ni", "quadrupole_coupling_size_MHz": 9.51, "highest_NQR_line_MHz": 4.76}, "Rh": {"Vzz_1e21_V_per_m2": 1.37, "asymmetry": 0.0}}}, "structure": {"cell": {"a": 4.328, "c": 16.57}, "sites": [["Ba", "3a", 0, 0, 0], ["Ni", "3b", 0, 0, 0.5], ["Rh", "6c", 0, 0, 0.1808]], "relaxed_in": "r²SCAN", "starting_structure": "a calculated one from the Alexandria database"}, "ground_state": {"method": "r²SCAN", "program": "our DFT code", "energy_above_hull_meV_per_atom": 58, "magnetic_order": "antiferromagnetic", "kind_of_order_is_decided_in_this_method": false}, "notes_on_the_results": {"notes": ["At Ni and Rh, a coarser mesh of k-points may change the gradient by up to a quarter, or by 0.04 × 10²¹ V/m² where it is small.", "The remaining notes are on the crystal's structure and ground state.", "The magnetic order is undecided, since the lowest states are too close to rank with confidence."]}, "run_times": {"this_property": ["Our DFT code, r²SCAN single point with electric field gradients, 2 runs (8 atoms, spin-polarised): 35 s (1,323 k-points) and 50 s (2,700 k-points) on 16 vCPUs (Intel Xeon)."]}}